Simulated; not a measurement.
{"material": "amorphous Zr₆₉Hf₂₄Al₇ oxynitride with 50% N", "nominal_atomic_percent": {"Al": 2.72, "Hf": 9.33, "N": 30.56, "O": 30.56, "Zr": 26.83}, "how_its_cells_were_made": "The learned potential PET-MAD-S 1.6 cooled 6 melts of about 100 atoms (starting temperature 4100 to 4500 K) at 90 to 99 K/ps, with its pressure corrected to DFT's, to 45% of their starting temperature, and then to 300 K in a few ps. VASP, in r²SCAN+rVV10 without spin, then relaxed each glass's atoms and volume at 0 K. Springs kept the hot anions from pairing. So fast a quench leaves more disorder than a real glass has, and the composition may really crystallise or unmix.", "cell": "Number 5 of 6. One cell's values scatter about the glass's.", "atoms_in_the_cell": {"Al": 3, "Hf": 10, "N": 31, "O": 32, "Zr": 27}, "structure": {"method": "A learned potential's quench, last relaxed in r²SCAN+rVV10 by our DFT code.", "cubic_cell_side_angstrom": 11.037, "positions_angstrom": {"Al": [[5.01, 3.95, 4.18], [2.71, 4.62, 9.75], [7.07, 10.33, 6.75]], "Hf": [[3.25, 7.38, 4.13], [11.01, 1.16, 2.52], [10.8, 3.34, 5.09], [5.84, 7.56, 10.19], [7.94, 3.09, 9.53], [7.97, 3.45, 2.39], [3.1, 7.61, 0.76], [10.16, 0.78, 7.98], [0.51, 10.62, 10.8], [10.15, 8.74, 8.0]], "N": [[3.73, 4.09, 8.21], [6.78, 9.07, 5.46], [8.71, 3.47, 4.31], [1.34, 5.49, 7.33], [1.2, 3.58, 9.5], [1.98, 6.9, 2.35], [5.79, 4.14, 5.91], [8.3, 6.4, 4.08], [6.0, 4.47, 2.72], [0.37, 5.37, 4.14], [1.45, 8.39, 4.72], [6.02, 9.57, 8.12], [4.92, 6.94, 8.45], [9.53, 4.3, 10.1], [10.74, 2.62, 7.18], [4.37, 2.26, 4.61], [10.05, 9.71, 9.84], [3.74, 8.85, 2.64], [6.88, 0.96, 6.0], [6.71, 2.9, 0.29], [8.67, 10.23, 7.59], [10.69, 10.29, 1.68], [3.45, 6.8, 6.22], [6.72, 5.54, 10.04], [3.87, 1.23, 8.26], [8.63, 10.37, 3.58], [2.6, 6.39, 10.21], [1.21, 2.78, 3.29], [1.97, 9.38, 0.58], [8.88, 1.35, 9.46], [7.7, 8.29, 10.44]], "O": [[0.82, 1.45, 0.64], [3.88, 3.9, 10.97], [6.11, 0.55, 9.91], [1.01, 8.04, 7.46], [4.19, 1.01, 0.31], [8.11, 4.35, 7.76], [6.79, 6.47, 6.65], [9.73, 7.86, 6.13], [3.47, 5.02, 4.09], [9.88, 6.71, 8.74], [1.87, 3.12, 5.87], [4.53, 9.1, 10.79], [10.37, 1.38, 4.51], [7.87, 10.78, 0.67], [6.15, 2.92, 8.45], [9.65, 2.46, 1.69], [4.07, 9.29, 5.3], [8.23, 5.41, 1.53], [9.82, 7.35, 0.9], [7.15, 1.69, 2.8], [5.26, 10.99, 2.48], [7.17, 8.49, 2.57], [5.34, 7.23, 4.17], [10.01, 5.07, 6.2], [0.92, 0.77, 9.01], [2.22, 0.59, 6.16], [0.14, 10.26, 6.98], [1.94, 0.05, 3.03], [5.16, 6.73, 1.0], [10.21, 8.09, 3.21], [3.16, 9.2, 8.03], [0.22, 4.82, 1.4]], "Zr": [[2.51, 1.62, 4.48], [8.57, 8.55, 4.6], [5.63, 4.67, 0.6], [4.7, 2.33, 9.73], [1.99, 9.63, 6.34], [6.66, 6.51, 2.87], [7.97, 4.97, 5.73], [8.79, 6.41, 10.42], [2.7, 7.11, 8.28], [8.26, 1.11, 4.43], [10.96, 3.3, 0.12], [4.48, 10.36, 9.1], [1.73, 4.77, 2.84], [3.07, 4.77, 6.32], [5.93, 5.14, 8.0], [1.03, 8.94, 2.7], [5.32, 7.96, 6.61], [6.33, 0.93, 1.01], [7.87, 10.34, 9.55], [5.35, 2.13, 6.5], [0.36, 6.73, 5.84], [10.57, 4.59, 8.2], [8.91, 9.25, 1.47], [9.95, 6.15, 2.6], [3.4, 10.6, 1.58], [5.53, 9.44, 3.75], [1.86, 2.22, 7.91]]}}, "density": {"method": "The volume that VASP's r²SCAN+rVV10 gave after the learned potential's quench.", "known_error": "It was 4% from the measured density (root mean square) in 45 oxide glasses and dense films.", "g_per_cm3": 6.51}, "thermal_conductivity": {"method": "Calculated by the harmonic theory of Allen and Feldman, in r²SCAN+rVV10 without spin, by our plane-wave PAW DFT code. That relaxed the cell's atoms again at its volume, to 0.003 eV/Å, and found its force constants by perturbation theory, at 500 eV and Γ. They were interpolated to 4×4×4 wavevectors, with the long-ranged forces of the Born charges. A mode's diffusivity sums its couplings to the others by the heat flux, and we gave that sum's delta function a Gaussian's standard deviation of 1.1 meV, which is four spacings of the lower half of the modes. The modes have Bose–Einstein statistics, and the structure is frozen at every temperature. Anharmonicity, the long free paths of sound waves, any electrons' heat and a film's interfaces are left out.", "known_error": "It usually reads low, and it failed its check on films. For about 55 bulk oxide glasses at room temperature, it gave a median 0.8 of the measured value, and 0.65 to 1.1 for eight in ten. About a quarter of those were measured as diffusivities, which we multiplied by our own heat capacities. For 19 oxide and nitride films the median was 0.8 too, but that range was 0.5 to 1.6, and it predicted the changes between one laboratory's films no better than assuming none. In–Zn and In–Ga–Zn oxides read 0.45 to 0.75, and no oxide of Hf or Zr could be checked. Other temperatures are nearly unchecked, and the cold values can be much lower still, as Si₃N₄'s was at 100 K.", "at_300_k_w_per_m_k": 0.889, "along_x_y_and_z_at_300_k_w_per_m_k": [0.839, 0.973, 0.856], "by_temperature_w_per_m_k": {"100 K": 0.429, "150 K": 0.602, "200 K": 0.73, "250 K": 0.823, "300 K": 0.889, "400 K": 0.972, "500 K": 1.02, "600 K": 1.05}}, "dielectric_response": {"method": "Perturbation theory in r²SCAN+rVV10 by our DFT code, on a shifted 2×2×2 mesh, with the ions' part from the harmonic modes at Γ. One soft mode can dominate that part in a cell.", "known_error": "These weren't themselves checked against measurements. In 356 oxide cells both constants were a median 2% above those of a method in VASP, whose static constant erred by about 25% against measured oxides. That one was 1.6 to 1.8 times too high for five of nine films with much La or Zr, and only 0.4 to 0.6 of the four highest measured constants, those of Nb₂O₅, SrTa₂O₆, LaLuO₃ and a bismuth borate.", "electronic_dielectric_constant": 6.18, "static_dielectric_constant": 26.0, "mean_born_charges_e": {"Al": 2.73, "Hf": 4.81, "N": -3.36, "O": -2.76, "Zr": 5.04}}, "run_times": ["r²SCAN+rVV10 relaxation, perturbation theory with a field and Allen–Feldman sums in our DFT code (103 atoms): 652 s on 16 vCPUs (AMD EPYC)."]}